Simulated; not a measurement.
{"formula": "CdSe", "space_group": "P6_3mc", "property": "a dopant's or impurity's charge states, levels and formation energy", "of": {"defect": "interstitial Ag"}, "series": ["Guests between the atoms in CdSe (P6_3mc)", "Ag between the atoms in different crystals"], "results": {"r²SCAN+rVV10": {"method": {"name": "r²SCAN+rVV10 supercell at one k-point, searched from several starting structures in PBEsol, corrected for its size, and set against HSE06's band edges, with the energies of the states that are stable or nearly so from a larger supercell of 96 atoms at four k-points", "program": "VASP 6.6.1 for the supercells and the alignment of the band edges, and our DFT code for the host's permittivities, gap in HSE06 and competing phases, with our own scripts for the search, the relaxations and the size correction", "known_error": "As it's run here, against 10 measured levels of interstitials (all in Si or Ge), this method was 0.08 eV off on average, or 7% of the gap (18% at worst), where guessing mid-gap is 27% off. Any that it didn't find in the gap (2) count as at its edge. That passed our mark. As it's run here, against 33 measured levels of 4d and 5d metals on a site (21 in Si or Ge), this method was 0.18 eV off on average, or 14% of the gap (35% at worst), and mostly too high, where guessing mid-gap is 26% off. Any that it didn't find in the gap (5) count as at its edge. That passed our mark. The tests of the method as it's run here weren't blind: the calculation, and our rules for which values count, were refined after results on those cases had been seen, though nothing was fitted to them. Formation energies were checked only for 8 interstitial 3d metals in Si, and were 0.43 eV (16%) from measured ones on average, and mostly too low.", "formation_energies": "They are VASP's, all lowered by 0.05 eV, which is our DFT code's difference from it on single points at a charge of +1, each with its own elements. That is because VASP's PAW files here are lighter."}, "values": {"host_band_gap_in_HSE06_eV": 1.58, "stable_charges": [1, 0], "transition_levels": [{"charges": "+1/0", "rests_on": "a hydrogen-like model with r²SCAN's band mass", "above_valence_band_eV": 1.57, "below_conduction_band_eV": 0.02, "kind": "shallow donor"}], "formation_energy_with_fermi_level_at_valence_band_top_eV": {"+1": -0.24, "0": 1.33}, "formation_energy_with_fermi_level_in_mid_gap_eV": 0.55, "growth_for_these_energies": {"favours_the_defect": "most", "chemical_potentials_from_elements_at_0_K_eV": {"Ag": 0.0}, "in_equilibrium_with": ["elemental Ag"]}}, "bader_charges": {"method": "Bader's partition of r²SCAN+rVV10's density in our DFT code, on VASP's structures and spins, in units of e. They are usually much smaller than formal charges.", "by_the_cell's_charge": {"+1": {"guest": 0.34, "nearest_neighbours": [{"element": "Cd", "count": 6, "mean_charge": 0.82, "in_the_perfect_crystal": 0.82}, {"element": "Se", "count": 4, "mean_charge": -0.8, "in_the_perfect_crystal": -0.82}]}}}, "second_code": {"method": "Our DFT code repeated the stable states in r²SCAN+rVV10 as single points on VASP's structures and spins, with its own PAW files and its own energies of the elements. It then searched each for a lower electronic state, with the spin free and the atoms held. The structures, the band edges, any change in a larger supercell and any hydrogen-like estimate are taken from the first calculation, so those aren't checked.", "formation_energy_from_the_elements_in_mid_gap": {"VASP_eV": 0.6, "dft_eV": 0.55, "difference_as_percent": -8.4}, "search_by_charge": {"+1": "It found no state more than 0.05 eV lower."}}}, "HSE06": {"method": {"name": "HSE06 supercell at one k-point, with the atoms relaxed from where r²SCAN+rVV10 left them after a search in PBEsol, and corrected for its size, with r²SCAN+rVV10's changes of energy in a larger supercell of 96 atoms at four k-points", "program": "Our DFT code, after the semilocal runs in VASP 6.6.1, with our own scripts for the search, the relaxations and the size correction", "known_error": "As it's run here, against 9 measured levels of interstitials (all in Si or Ge), this method was 0.13 eV off on average, or 12% of the gap (28% at worst), where guessing mid-gap is 26% off. Any that it didn't find in the gap (2) count as at its edge. That missed our pass mark, since it lacked over a fifth of the levels. It gave no value for 1 more. As it's run here, against 33 measured levels of 4d and 5d metals on a site (21 in Si or Ge), this method was 0.12 eV off on average, or 10% of the gap (32% at worst), and mostly too high, where guessing mid-gap is 26% off. Any that it didn't find in the gap (6) count as at its edge. That passed our mark. The tests of the method as it's run here weren't blind: the calculation, and our rules for which values count, were refined after results on those cases had been seen, though nothing was fitted to them."}, "values": {"host_band_gap_eV": 1.58, "stable_charges": [1, 0], "transition_levels": [{"charges": "+1/0", "rests_on": "a hydrogen-like model with r²SCAN's band mass", "above_valence_band_eV": 1.57, "below_conduction_band_eV": 0.02, "kind": "shallow donor"}]}}, "DD-RSH-CAM": {"method": {"name": "DD-RSH-CAM supercell at one k-point, with the atoms relaxed from where r²SCAN+rVV10 left them after a search in PBEsol, and corrected for its size, with r²SCAN+rVV10's changes of energy in a larger supercell of 96 atoms at four k-points", "program": "Our DFT code, after the semilocal runs in VASP 6.6.1, with our own scripts for the search, the relaxations and the size correction", "known_error": "As it's run here, against 9 measured levels of interstitials (all in Si or Ge), this method was 0.23 eV off on average, or 20% of the gap (54% at worst), and mostly too high, where guessing mid-gap is 26% off. Any that it didn't find in the gap (2) count as at its edge. That missed our pass mark, since it lacked over a fifth of the levels. It gave no value for 1 more. As it's run here, against 31 measured levels of 4d and 5d metals on a site (21 in Si or Ge), this method was 0.17 eV off on average, or 13% of the gap (32% at worst), and mostly too high, where guessing mid-gap is 25% off. Any that it didn't find in the gap (6) count as at its edge. That passed our mark. It gave no value for 2 more. The tests of the method as it's run here weren't blind: the calculation, and our rules for which values count, were refined after results on those cases had been seen, though nothing was fitted to them."}, "values": {"host_band_gap_eV": 2.1, "stable_charges": [1, 0], "transition_levels": [{"charges": "+1/0", "rests_on": "a hydrogen-like model with r²SCAN's band mass", "above_valence_band_eV": 2.09, "below_conduction_band_eV": 0.02, "kind": "shallow donor"}]}}}, "agreement": "The functionals r²SCAN+rVV10, HSE06 and DD-RSH-CAM agree that this defect can turn positive (a donor level), and that it is stable at a charge of +1 and 0. A level counts here however deep it is, and needn't dope the crystal. The one level that can be compared is (+1/0): r²SCAN+rVV10, HSE06 and DD-RSH-CAM make it shallow by the same hydrogen-like model, and differ by 1% of the gap. These results aren't independent: the hybrids start from r²SCAN+rVV10's structures and spins, or from each other's, and try no other charge, and r²SCAN+rVV10 takes HSE06's band edges.", "formation_energy_from_the_elements_in_mid_gap": {"about": "The guest comes from its element at 0 K, and any atom that it replaces returns to its own, so no compound limits their chemical potentials. The Fermi level is in the middle of HSE06's gap, and each method has its own lowest charge there. The elements have r²SCAN's structures and magnetic orders in each method, but for weak moments and moves worth under 0.05 eV, and any change that r²SCAN found in a larger supercell is added in each. Unless it's noted otherwise, the r²SCAN and rev-vdW-DF2 values are VASP's, shifted by our DFT code's difference from it on single points in r²SCAN. The HSE06 value comes from the same code and supercells as its levels, with no dispersion forces. The rev-vdW-DF2 value comes from single points in VASP on r²SCAN's structures and spins, at each charge within 0.5 eV of the lowest in r²SCAN. HSE06's and rev-vdW-DF2's formation energies haven't been checked against measurements.", "r²SCAN+rVV10": {"program": "VASP, shifted towards our DFT code", "charge": 1, "energy_eV": 0.55}, "HSE06": {"program": "our DFT code", "charge": 1, "energy_eV": 0.54, "by_charge_with_fermi_level_at_valence_band_top_eV": {"+1": -0.25}}, "rev-vdW-DF2": {"program": "VASP, shifted towards our DFT code", "charge": 1, "energy_eV": 0.61}, "agreement": {"on_the_sign": "they agree", "spread_eV": 0.07, "spread_as_percent_of_the_mean_size": 12}}, "explaining_quantities": {"about": "These are for the first supercell, and the charges that came out stable, except those whose energy is only an estimate. Each functional relaxes from the last one's structure, and stops once it's predicted to gain under 8 meV more (16 in r²SCAN, after its first step), so distances may be a few hundredths of an Å off its own minimum, or still the last one's. One k-point can split bonds that should be equal, by as much as 6% for a soft centre in a narrow gap, and so a splitting of that size doesn't show a real distortion. A guest's move off its site may be false too. Orbitals are Kohn–Sham ones at the supercell's one k-point, which misses the band edges, and count from that functional's own valence-band top with no correction for the cell's charge, so they aren't transition levels. The nearest atoms needn't all be bonded.", "host_band_edges_on_r²SCAN+rVV10's_structure_with_the_mean_potentials_aligned": {"r²SCAN+rVV10": {"valence_band_top_eV": 0.0, "conduction_band_bottom_eV": 1.07}, "HSE06": {"valence_band_top_eV": -0.29, "conduction_band_bottom_eV": 1.3}}, "host_static_permittivity_in_r²SCAN_principal_values": [9.4, 9.4, 9.9], "r²SCAN+rVV10": {"moments_and_shares": "within VASP's atomic spheres", "by_charge": {"+1": {"no_atom_moved_in_this_functional": true, "nearest_atoms_Å": {"Se": [2.76, 2.77, 2.78, 3.32, 3.37, 3.39], "Cd": [2.96, 2.97, 3.0, 3.32, 3.36, 3.36]}, "largest_move_of_a_host_atom_Å": 0.12, "the_cell's_moment_μB": 0, "highest_filled_orbital": {"eV": -0.21, "percent_on_the_guest": 2}, "lowest_empty_orbital": {"eV": 1.97, "percent_on_the_guest": 8}}}}, "HSE06": {"moments_and_shares": "Hirshfeld's and Voronoi's, in our DFT code", "by_charge": {"+1": {"nearest_atoms_Å": {"Se": [2.77, 2.78, 2.78, 3.3, 3.35, 3.37], "Cd": [2.99, 3.0, 3.03, 3.33, 3.36, 3.37]}, "largest_move_of_a_host_atom_Å": 0.15, "the_cell's_moment_μB": 0, "highest_filled_orbital": {"eV": -0.23, "percent_on_the_guest": 1}, "lowest_empty_orbital": {"eV": 2.51, "percent_on_the_guest": 6}}}}, "DD-RSH-CAM": {"moments_and_shares": "Hirshfeld's and Voronoi's, in our DFT code", "by_charge": {"+1": {"nearest_atoms_Å": {"Se": [2.77, 2.78, 2.78, 3.29, 3.34, 3.36], "Cd": [3.0, 3.01, 3.04, 3.34, 3.37, 3.38]}, "largest_move_of_a_host_atom_Å": 0.17, "the_cell's_moment_μB": 0, "highest_filled_orbital": {"eV": -0.24, "percent_on_the_guest": 1}, "lowest_empty_orbital": {"eV": 3.05, "percent_on_the_guest": 6}}}}}, "structure": {"host": {"relaxed_in": "r²SCAN+rVV10", "relaxed_by": "our DFT code", "cell": {"a": 4.316, "c": 7.043}, "sites": [["Cd", "2b", "1/3", "2/3", 0], ["Se", "2b", "1/3", "2/3", 0.3757]], "starting_structure": "a measured one from the Crystallography Open Database"}, "defect_in_r²SCAN+rVV10": {"supercell_vectors_Å": [[8.633, 0.0, -7.043], [-4.316, 7.476, -7.043], [4.316, 7.476, 7.043]], "the_16_nearest_atoms_from_the_guest_by_charge_Å": {"+1": [["Se", -0.02, 2.47, 1.24], ["Se", 2.13, -1.27, 1.23], ["Se", -2.16, -1.25, 1.23], ["Cd", -0.04, 2.57, -1.47], ["Cd", 2.21, -1.33, -1.47], ["Cd", -2.26, -1.32, -1.47], ["Cd", 2.19, 1.25, 2.16], ["Se", 2.11, 1.21, -2.26], ["Cd", -2.23, 1.26, 2.17], ["Cd", -0.02, -2.57, 2.16], ["Se", -2.18, 1.21, -2.27], ["Se", -0.03, -2.52, -2.27], ["Cd", 4.27, 2.46, -1.38], ["Se", 4.31, 2.48, 1.25], ["Se", -4.36, 2.48, 1.25], ["Se", -0.02, -5.03, 1.25]]}}}, "notes": {"on all the methods": ["Charges from +3 to −1 were calculated, in a supercell of 48 atoms whose images lie 11.1 Å apart. There, at one mean-value k-point, away from Γ, VASP relaxed 38 defect structures with PBEsol, and then, with r²SCAN+rVV10, the best at each charge that the defect held. A relaxation stops, often at its first step in the second functional, once it is predicted to gain under 4 meV more in the first or 8 meV in the second (16 after its first step), and that gain is counted. One that runs out of steps may have up to 50 meV left. The size correction (after Kumagai and Oba) uses a static permittivity of 9.4 to 10.0 by axis. Of the structures in PBEsol, 24 began from random places, at a charge of +1. An earlier best structure at each such charge was also relaxed further in PBEsol, towards a tolerance of 0.2 meV. Where PBEsol left other forms near the best there, the lowest few were relaxed in r²SCAN+rVV10 too. That stage found no clearly lower state that is counted. Since the first supercell's size can decide between close structures, two more of them, at a charge of +1, were relaxed in r²SCAN+rVV10 in a larger one too. No clearly lower state came of that.", "Only its likeliest places and some random ones were calculated, so a lower one may have been missed.", "A guest that takes a host atom's site, and leaves that atom between the others, can count as this defect too, but the search often misses such forms. The values aren't compared with those of the two as separate defects, which may cost less.", "Only the nearest neighbours are listed, so longer bonds may be left out.", "Every value leaves out spin–orbit coupling, which in r²SCAN+rVV10 narrows the host's gap by 0.12 eV (11%).", "The host was relaxed with its symmetry kept. On a coarser k-mesh that both codes took, VASP's gap with the supercell's PAW files differs from our DFT code's in HSE06 by −0.005 eV (−0.3%), and in DD-RSH-CAM by +0.011 eV (+0.5%).", "DD-RSH-CAM's share of exact exchange comes from the electronic permittivity in r²SCAN, and wasn't made self-consistent. Fitted to the screening in the random-phase approximation on r²SCAN's bands, its inverse range is 1.19 Å⁻¹.", "The search can still miss a lower structure. In 91 settled defects of a random sample, twelve further random starting structures at each charge that they held lowered the least energy at some Fermi level by over 0.1 eV in 11, in r²SCAN's first supercell. The median of those falls was 0.4 eV (17% of the gap), and the largest 1.9 eV. Counting unstable charges too, 27 of 424 states fell by over 0.1 eV. This record's search had one more round than was tested there, and how often that still misses a structure wasn't measured.", "To scale any error here, 0.1 eV is 6.3% of this crystal's gap in HSE06. The tests and other runs of ours that the methods' notes cite mostly used earlier builds of the programs."], "on r²SCAN+rVV10": ["Aligned by the mean electrostatic potential, HSE06's valence-band top lies 0.29 eV below r²SCAN+rVV10's, and its conduction-band bottom 0.22 eV above r²SCAN+rVV10's, whose gap is 1.07 eV with the supercell's settings. Unless it is said below, a deep level stays put while those edges move, so its depth changes by that edge's shift.", "With r²SCAN+rVV10, VASP also relaxed the states that are stable or nearly so in a larger supercell, of 96 atoms whose images lie 14.1 Å apart, and corrected them likewise. That changed their energies by 0.00 eV at +1. In that cell they and the perfect crystal were last relaxed with four k-points in place of one, which by itself changed their energies by up to 0.01 eV. The results include those changes, while the structures are the first cell's. Any other charge takes the change of the nearest one that was repeated. Counting from the valence-band top, the first cell alone gave (+1/0) shallow, about 0.017 eV from the conduction-band bottom by a hydrogen-like model.", "The level (+1/0) is shallow: no deeper state of its electron was found by a search that began in PBEsol, and a hydrogen-like model with a calculated band mass of 0.11 free-electron masses binds it by roughly 0.017 eV.", "At a charge of +1, it has 4 Se at 2.76 to 3.32 Å and 6 Cd at 2.96 to 3.36 Å.", "Where Ag has a partly filled d or f shell, its levels are less sure, since r²SCAN misplaces such a shell.", "With the Fermi level at the valence-band top, the formation energy is 4.62 eV at a charge of −1. By these runs that charge is never stable, and in a larger cell the defect may not keep it.", "With the Fermi level less than 0.24 eV above the valence-band top its energy is below zero, so it would form until it had pushed the Fermi level back.", "The chemical potentials rest on energies at 0 K in r²SCAN+rVV10, by our DFT code, of the elements, the host and any competing phases, each relaxed within its symmetry and searched for lower magnetic states in small cells. Those phases were picked from lists of known and predicted crystals by earlier calculations and learned potentials' estimates, so one may have been missed. Unmeasured cells that seem to be only the host with a little of the guest weren't counted."], "on HSE06": ["Our DFT code then relaxed the perfect cell and three of the defect's structures in HSE06, on the same lattice but without dispersion forces. The perfect cell's atoms hardly moved. The valence-band top and the gap of 1.58 eV are HSE06's by our DFT code for the crystal's own cell, whose atoms were relaxed likewise, but on a k-mesh and with its symmetry kept. That hardly changed the gap.", "At each structure's end our DFT code searched for a lower electronic state, with the net spin free. The atoms were held in that search, so it can miss a state that is lower only once they have moved. For the states that count it found none more than 0.03 eV lower.", "With r²SCAN+rVV10, VASP also relaxed the states that are stable or nearly so in a larger supercell, of 96 atoms whose images lie 14.1 Å apart, and corrected them likewise. That changed their energies by 0.00 eV at +1. In that cell they and the perfect crystal were last relaxed with four k-points in place of one, which by itself changed their energies by up to 0.01 eV. HSE06 wasn't run in that cell, and its energies at those charges are given the same changes. Any other charge takes the change of the nearest one that was repeated.", "As the Fermi level rises through the gap, the defect's charge goes from +1 to 0. (+1/0) is shallow: no deeper state of its electron was found, and a hydrogen-like model with a calculated band mass of 0.11 free-electron masses binds it by roughly 0.017 eV. No negative state was found to be stable in the gap.", "Counting from the valence-band top, the study from r²SCAN+rVV10's energies, in the same gap, has (+1/0) shallow, about 0.017 eV from the conduction-band bottom by a hydrogen-like model.", "At a charge of +1, it has 6 Se at 2.77 to 3.37 Å and 6 Cd at 2.99 to 3.37 Å.", "The defect's own relaxation in HSE06 gained 0.01 eV at +1, 0.01 eV at 0 and 0.00 eV at −1.", "Where Ag has a partly filled d or f shell, its levels are less sure, since its starting structures and spins come from semilocal functionals, and a hybrid too can misplace such a shell.", "A shallow level's depth isn't the hybrid's own, since the model takes the mass and permittivity that the study in r²SCAN used."], "on DD-RSH-CAM": ["Our DFT code then relaxed the perfect cell and three of the defect's structures in DD-RSH-CAM, on the same lattice but without dispersion forces. The perfect cell's atoms hardly moved. The valence-band top and the gap of 2.10 eV are DD-RSH-CAM's by our DFT code for the crystal's own cell, whose atoms were relaxed likewise, but on a k-mesh and with its symmetry kept. That hardly changed the gap. DD-RSH-CAM's share of exact exchange falls from 100% at short range to 16% at long range, which is the inverse of the crystal's electronic permittivity, and is half way between at 0.4 Å.", "At each structure's end our DFT code searched for a lower electronic state, with the net spin free. The atoms were held in that search, so it can miss a state that is lower only once they have moved. For the states that count it found none more than 0.03 eV lower.", "With r²SCAN+rVV10, VASP also relaxed the states that are stable or nearly so in a larger supercell, of 96 atoms whose images lie 14.1 Å apart, and corrected them likewise. That changed their energies by 0.00 eV at +1. In that cell they and the perfect crystal were last relaxed with four k-points in place of one, which by itself changed their energies by up to 0.01 eV. DD-RSH-CAM wasn't run in that cell, and its energies at those charges are given the same changes. Any other charge takes the change of the nearest one that was repeated.", "As the Fermi level rises through the gap, the defect's charge goes from +1 to 0. (+1/0) is shallow: no deeper state of its electron was found, and a hydrogen-like model with a calculated band mass of 0.11 free-electron masses binds it by roughly 0.017 eV. No negative state was found to be stable in the gap.", "Counting from the valence-band top, the study from r²SCAN+rVV10's energies, in HSE06's gap of 1.6 eV, has (+1/0) shallow, about 0.017 eV from the conduction-band bottom by a hydrogen-like model.", "At a charge of +1, it has 6 Se at 2.77 to 3.36 Å and 6 Cd at 3.00 to 3.38 Å.", "The defect's own relaxation in DD-RSH-CAM gained 0.03 eV at +1, 0.01 eV at 0 and 0.00 eV at −1.", "Where Ag has a partly filled d or f shell, its levels are less sure, since its starting structures and spins come from semilocal functionals, and a hybrid too can misplace such a shell.", "A shallow level's depth isn't the hybrid's own, since the model takes the mass and permittivity that the study in r²SCAN used."]}, "run_times": ["HSE06 single point, with a search for lower states, in our DFT code (48 atoms): 807 s on 8 vCPUs (Intel Xeon).", "HSE06 relaxation, with a search for lower states, in our DFT code, 4 runs (48 to 49 atoms): 126 to 1,420 s each on 8 vCPUs (AMD EPYC, Intel Xeon).", "HSE06 band edges of the host in our DFT code (4 atoms): 13 s on 16 vCPUs (Intel Xeon).", "HSE06 relaxation of the host's own cell in our DFT code (4 atoms): 55 s on 8 vCPUs (Intel Xeon).", "DD-RSH-CAM single point, with a search for lower states, in our DFT code (48 atoms): 430 s on 8 vCPUs (Intel Xeon).", "DD-RSH-CAM relaxation, with a search for lower states, in our DFT code, 4 runs (48 to 49 atoms): 306 to 1,580 s each on 8 vCPUs (AMD EPYC, Intel Xeon).", "DD-RSH-CAM band edges of the host in our DFT code (4 atoms): 105 s on 16 vCPUs (Intel Xeon).", "DD-RSH-CAM relaxation of the host's own cell in our DFT code (4 atoms): 51 s on 8 vCPUs (Intel Xeon).", "HSE06 single point of a reference in our DFT code (1 atoms): 9 s on 8 vCPUs (AMD EPYC).", "r²SCAN+rVV10 single point, with a search for lower states, in our DFT code, 2 runs (48 to 49 atoms): 43 to 74 s each on 8 vCPUs (AMD EPYC, Intel Xeon).", "r²SCAN+rVV10 single point of a reference in our DFT code (1 atoms): 4 s on 8 vCPUs (AMD EPYC)."]}